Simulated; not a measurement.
{"formula": "CaFe4Ga8", "space_group": "I4/mmm", "property": "relaxed structure and formation energy", "method": {"name": "r²SCAN", "program": "dft", "known_error": "On magnetic metals in our tests, it missed measured formation enthalpies by 0.08 eV per atom and volumes by 2% on average. Its competing phases and elements may have used any of our builds. Put on one zero, their energies agreed within 0.13 meV per atom in nine of ten, but about one magnetic run in fifty ended in another state."}, "notes": ["A learned potential took the relaxation's first steps, and DFT finished it. No distortion of lower symmetry was looked for, except any that an order of spins or orbitals brings, so the crystal may be unstable against one.", "The hull is built from a list of measured and predicted phases of these elements, in the same method. Most of those were relaxed by a learned potential and then loosely by DFT, which in a few left the potential's cell as it was.", "In our tests the cohesive energies of 22 transition metals missed by 0.4 eV per atom on average, and a compound carries its elements' errors in proportion.", "The states at the Fermi level are averaged over about 0.1 eV.", "A label such as Ga1 counts that element's sites, in the structure's order.", "Our list of phases has no other structure of this formula, so none was compared.", "r²SCAN puts the magnetic metals Cr, Fe and Co too low in energy beside many of their compounds, so one that has been made can seem unstable, most of all where that element is among its competing phases. In our tests, the formation energies of CoSb, Co₂P, Zr₂Co, HfCo₂, FeGe, FeSi and Cr₃Si lay about 0.1 to 0.2 eV per atom above measured ones, but those of Pt's alloys with Cr or Fe (CrPt₃, FePt, FePt₃ and Fe₃Pt) lay about as far below.", "r²SCAN can give a metal moments that are too large, or that the real one lacks, and can choose the wrong order."], "values": {"formation_energy_eV_per_atom": -0.194, "energy_above_hull_meV_per_atom": 39, "cohesive_energy_eV_per_atom": 3.54, "band_gap_eV": 0.0, "states_at_fermi_level_per_eV_per_atom": 0.47, "unenhanced_sommerfeld_coefficient_mJ_per_K2_per_mol_of_atoms": 1.12, "density_g_per_cm3": 6.99, "volume_Å3_per_atom": 15.0, "magnetic_order": "ferromagnetic", "kind_of_order_is_decided_in_this_method": true, "net_moment_μB_per_formula_unit": 8.9, "dimensions_of_bonding": 3, "is_polar": false, "nearest_neighbours_Å": {"Fe–Fe": 2.54, "Fe–Ga": 2.54, "Ca–Ga": 2.92}, "neighbours": {"Ca": "12 Ga (4 at 2.92 and 8 at 3.24 Å) and 8 Fe at 3.35 Å", "Fe": "2 Fe at 2.54 Å, 8 Ga (4 at 2.54 and 4 at 2.64 Å) and 2 Ca at 3.35 Å [icosahedron]", "Ga1": "4 Fe at 2.64 Å, 9 Ga at 2.69 to 3.27 Å and 1 Ca at 2.92 Å", "Ga2": "4 Fe at 2.54 Å, 6 Ga (2 at 2.69, 2 at 2.78 and 2 at 2.85 Å) and 2 Ca at 3.24 Å [distorted icosahedron]"}, "lowest_mixture_of_other_formulas": [{"formula": "Fe3Ga4", "space_group": "C2/m", "share_of_atoms": 0.479, "formation_energy_eV_per_atom": -0.113, "structure_is_from": "the Materials Project"}, {"formula": "CaGa4", "space_group": "I4/mmm", "share_of_atoms": 0.385, "formation_energy_eV_per_atom": -0.422, "structure_is_from": "the Materials Project"}, {"formula": "Fe3Ga", "space_group": "Pm-3m", "share_of_atoms": 0.137, "formation_energy_eV_per_atom": -0.126, "structure_is_from": "the Materials Project"}], "energy_above_that_mixture_meV_per_atom": 39}, "structure": {"cell": {"a": 8.768, "c": 5.072}, "sites": [["Ca", "2a", 0, 0, 0], ["Fe", "8f", 0.25, 0.25, 0.25], ["Ga", "8i", 0.3333, 0, 0], ["Ga", "8j", 0.2701, 0.5, 0]], "relaxed_in": "r²SCAN", "before_relaxation": {"source": "a calculated one from the Alexandria database", "space_group": "I4/mmm", "cell": {"a": 8.734, "c": 5.094}, "sites": [["Ca", "2a", 0, 0, 0], ["Fe", "8f", 0.25, 0.25, 0.25], ["Ga", "8i", 0.3349, 0, 0], ["Ga", "8j", 0.2732, 0.5, 0]]}}, "notes_on_the_results": {"notes": ["The formation energy is relative to fcc Ca, ferromagnetic bcc Fe and α-Ga.", "The relaxed crystal is itself among the listed phases, one built by analogy with a form of CaFe₄Al₈."]}, "run_times": {"relaxation_and_ground_state": ["The learned potential PET-OMat, first guess at the structure, which DFT may not use (13 atoms): 6 s on 4 vCPUs (AMD EPYC).", "r²SCAN single point, 5 runs (13 atoms): from 6 s (160 k-points, light settings) to 16 s (45 k-points, spin-polarised) on 4 vCPUs (AMD EPYC), summing to 61 s.", "r²SCAN single point, 13 runs (spin-polarised): from 11 s (13 atoms, 160 k-points, light settings) to 2.2 min (26 atoms, 320 k-points) on 16 vCPUs (AMD EPYC), summing to 8.8 min.", "r²SCAN relaxation, 5 runs (spin-polarised): from 21 s (13 atoms, 180 k-points, 7 steps) to 88 s (52 atoms, 60 k-points, 6 steps) on 16 vCPUs (AMD EPYC), summing to 3.6 min.", "r²SCAN single point with band energies (13 atoms, 640 k-points, bands at 140 k-points, spin-polarised): 42 s on 16 vCPUs (AMD EPYC).", "Together these used 3.6 vCPU-hours."]}}